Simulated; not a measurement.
{"formula": "SbAsP2", "space_group": "Cm", "property": "lattice thermal conductivity", "of": {"temperature_K": 600}, "method": {"name": "the phonons' Boltzmann equation with three-phonon, four-phonon and isotope scattering, and wave-like tunnelling between branches, on forces from r²SCAN+rVV10", "program": "The DFT code, phono3py 4.13 and FourPhonon 1.3, with our own scripts for the force constants", "known_error": "In our test of r²SCAN+rVV10 near 300 K on 14 crystals of layers or chains, and none of molecules, it was typically a factor of 1.4 from the measured value, and mostly too high."}, "notes": ["Sb and As are ordered here on sites with like surroundings, over which a real sample may mix them at random. The conductivity is the ordered model's. Scattering by disorder is left out, so the disordered alloy's may be several times lower, above all where it mixes unlike masses.", "The conductivity is a mean over directions, for the perfect lattice as it is at 0 K, whether or not that survives to this temperature.", "The force constants were fitted to the forces in 250 randomly displaced supercells, with Born charges found by perturbation theory with r²SCAN.", "Across weak bonds the value is the least sure: in three layered crystals, other random supercells moved it by 11 to 24%, and the ratio of the best direction to the worst by up to 37%.", "The strongest bonds set the cubic forces' share, which says little of a loosely held atom.", "The carriers' medians are weighted by the heat that each mode carries, and that of the free path needn't be the product of the other two. These medians follow whichever modes still carry the heat, so more scattering can raise them.", "The carriers' speed along a direction is only its part that way, and the figures that name no direction are of the mean.", "Branches are counted from the lowest at each wavevector.", "The phonons' mesh has 3,990 wavevectors, and a listed mode's share of the heat is that of all its equivalent wavevectors together. The modes nearest Γ also stand for the longer waves that the mesh misses, so their shares, and those of the lowest frequencies, depend on the mesh. The four-phonon rates are sampled at random, so the lifetime and share of a mode that is scattered mostly that way can be far off.", "Tunnelling between branches is in the conductivity, and is left out of the shares of the heat and of the medians.", "The grains' walls are taken to scatter every phonon. The values by axis within one grain include tunnelling.", "An element's sites are numbered in the order in which the structure lists them.", "Wavevectors q are in the reciprocal axes of the conventional cell.", "The values leave out spin–orbit coupling."], "caution": "The crystal's structure or ground state is in some doubt; see the notes after the results.", "structure": {"cell": {"a": 11.224, "b": 3.666, "c": 4.533, "beta": 91.51}, "sites": [["Sb", "2a", 0, 0, 0], ["As", "2a", 0.2317, 0, 0.1912], ["P", "2a", 0.5307, 0, 0.6198], ["P", "2a", 0.7229, 0, 0.5332]], "relaxed_in": "r²SCAN+rVV10", "starting_structure": "a calculated one from the Alexandria database"}, "values": {"conductivity_W_per_m_K": 4.7, "conductivity_by_axis_W_per_m_K": {"a": 1.3, "b": 10, "c": 2.4}, "principal_conductivities_W_per_m_K": [1.2, 2.5, 10], "isotopically_pure_conductivity_W_per_m_K": 4.7, "conductivity_in_100_nm_grains_W_per_m_K": 3.4, "conductivity_by_axis_within_one_100_nm_grain_W_per_m_K": {"a": 0.83, "b": 7.5, "c": 1.7}, "frequency_below_which_heat_is_carried_in_100_nm_grains_cm-1": {"50%": 58, "90%": 132}, "percent_of_heat_by_the_lowest_three_branches_in_100_nm_grains": 82, "lattice_thermal_diffusivity_mm2_per_s": 2.7, "isochoric_heat_capacity_MJ_per_m3_K": 1.73, "heat_carriers": {"median_free_path_nm": 28, "median_speed_km_per_s": 2.2, "median_lifetime_ps": 11, "percent_of_heat_capacity_that_carries_half_the_heat": 2.3}, "heat_carriers_along_the_best_direction": {"median_speed_km_per_s": 2.1, "median_lifetime_ps": 9.6, "percent_of_heat_capacity_that_carries_half_the_heat": 1.9}, "heat_carriers_along_the_worst_direction": {"median_speed_km_per_s": 1.4, "median_lifetime_ps": 20, "percent_of_heat_capacity_that_carries_half_the_heat": 0.32}, "frequency_below_which_heat_is_carried_cm-1": {"50%": 51, "90%": 118}, "percent_of_heat_by_frequency_cm-1": {"0 to 20": 11, "20 to 40": 25, "40 to 60": 25, "60 to 80": 18, "80 to 100": 7, "100 to 120": 4, "120 to 140": 3, "140 to 160": 2, "over 160": 4}, "percent_of_heat_by_branch": {"1": 22, "2": 28, "3": 36, "4": 3, "5": 3, "6": 4, "7 to 12": 4}, "modes_that_carry_the_most_heat": [{"branch": 3, "at": "q = (0, 1/19, 0)", "equivalent_wavevectors": 2, "frequency_cm-1": 26, "speed_km_per_s": 5.2, "lifetime_ps": 92, "percent_of_heat": 2.6}, {"branch": 3, "at": "q = (1/7, 1/19, 0)", "equivalent_wavevectors": 4, "frequency_cm-1": 27, "speed_km_per_s": 4.9, "lifetime_ps": 51, "percent_of_heat": 2.0}, {"branch": 2, "at": "q = (0, 0, 1/15)", "equivalent_wavevectors": 2, "frequency_cm-1": 14, "speed_km_per_s": 2.8, "lifetime_ps": 140, "percent_of_heat": 1.1}, {"branch": 3, "at": "q = (0, 1/19, 1/15)", "equivalent_wavevectors": 4, "frequency_cm-1": 34, "speed_km_per_s": 5.0, "lifetime_ps": 24, "percent_of_heat": 1.0}, {"branch": 3, "at": "q = (1/7, 1/19, 1/15)", "equivalent_wavevectors": 4, "frequency_cm-1": 34, "speed_km_per_s": 4.7, "lifetime_ps": 28, "percent_of_heat": 0.9}, {"branch": 3, "at": "q = (1/7, 2/19, 0)", "equivalent_wavevectors": 4, "frequency_cm-1": 50, "speed_km_per_s": 4.7, "lifetime_ps": 32, "percent_of_heat": 0.9}, {"branch": 2, "at": "q = (0, 1/19, 1/15)", "equivalent_wavevectors": 4, "frequency_cm-1": 13, "speed_km_per_s": 2.2, "lifetime_ps": 81, "percent_of_heat": 0.7}, {"branch": 3, "at": "q = (1/7, 1/19, −1/15)", "equivalent_wavevectors": 4, "frequency_cm-1": 36, "speed_km_per_s": 4.8, "lifetime_ps": 19, "percent_of_heat": 0.7}], "heat_capacity_weighted_anharmonic_linewidth_percent_of_frequency": 1.9, "cubic_forces_at_classical_thermal_displacements_percent_of_harmonic": 23, "four_phonon_percent_of_heat_carrying_phonons_scattering": 16, "tunnelling_percent_of_conductivity": 1}, "ground_state": {"method": "r²SCAN+rVV10", "program": "dft", "energy_above_hull_meV_per_atom": 69, "magnetic_order": "none"}, "notes_on_the_results": {"notes": ["The direction of the lowest principal value lies 7° from the normal to b and c.", "The conductivity would be 26% higher without four-phonon scattering, and 9% lower in the relaxation-time approximation.", "Our own correction for the longest sound waves, which phono3py's mesh samples poorly, gives 6% of the conductivity.", "By the fitted force constants, the lowest optical mode at Γ is 104 cm⁻¹, moving the atoms mostly along b, with 46% of its kinetic energy on As, 39% on Sb and 16% on P (12% on P2); and the lowest mode of the waves that double the cell, at the zone-boundary point q = (1, 0, 0), is 28 cm⁻¹, moving the atoms mostly along c, with 50% of its kinetic energy on Sb, 27% on As and 23% on P (12% on P1 and 11% on P2). Under 40 cm⁻¹ the fit can be off by tens of cm⁻¹, and can hide a weak instability. A mode can be low because its atoms are heavy, so these shares needn't show which atom is held most loosely.", "A separate calculation of its harmonic spectrum, by frozen waves, found no imaginary mode at its own wavevectors.", "The remaining notes are on the crystal's structure and ground state.", "In r²SCAN+rVV10, a gap as narrow as this crystal's is often half the real one, or less."]}, "run_times": {"this_property": ["Drawing of randomly displaced supercells: 1 s on 4 vCPUs (AMD EPYC).", "r²SCAN+rVV10 single point, 254 runs: from 5 s (16 atoms, 45 k-points) to 63 s (32 atoms, 60 k-points) on 16 vCPUs, summing to 69 min.", "r²SCAN DFPT permittivity and Born charges with their ground state (4 atoms, 400 k-points, 3,840-point k-mesh for the density and further k-points of its own for the field's response): 2.8 min on 16 vCPUs (Intel Xeon).", "phono3py and FourPhonon, phonon Boltzmann transport with three-phonon scattering and randomly sampled four-phonon processes, after a fit of force constants to given forces (4 atoms, 3,990 three-phonon q-points): 7.5 min on 16 vCPUs (AMD EPYC).", "Together these used 21 vCPU-hours."]}}